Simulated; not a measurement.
{"formula": "Rb2SrPuO6", "space_group": "Fm-3m", "property": "electric field gradients and quadrupole couplings", "method": {"name": "r²SCAN", "program": "dft", "known_error": "In our tests on 74 crystals, 83 quadrupole couplings of various elements lay typically 10% from the measured ones, and within 25% four times in five, though small ones can be far off."}, "notes": ["The gradients are for atoms at rest. Vzz is the tensor's principal value of largest size. A coupling is the size of eQVzz/h, for the isotope's tabulated quadrupole moment Q (Stone, IAEA, INDC(NDS)-0833, 2021).", "Spin–orbit coupling is left out, which can move the gradients at and beside Pu. In our tests it moved some heavy elements' by next to nothing, and Bi's in Bi₂Se₃ by over half.", "The remaining notes are on the crystal's structure and ground state.", "The ground state's two gaps alone don't show whether spin–orbit coupling has inverted the bands.", "Where empty 5f levels set the gap, that in r²SCAN can be far narrower than a hybrid functional's, and we haven't tested it against measurement.", "With spin–orbit coupling a gap in r²SCAN is usually too narrow, unless the bands are inverted, so it needn't be nearer the real one than the gap without."], "values": {"sites": {"Rb": {"Vzz_1e21_V_per_m2": 0.0}, "Sr": {"Vzz_1e21_V_per_m2": 0.0}, "Pu": {"Vzz_1e21_V_per_m2": 0.0}, "O": {"Vzz_1e21_V_per_m2": 5.08, "asymmetry": 0.0, "Vzz_axis": "along ⟨100⟩ (towards a neighbouring Pu)", "isotope": "17O", "quadrupole_coupling_size_MHz": 3.15, "highest_NQR_line_MHz": 0.944}}}, "structure": {"cell": {"a": 8.861}, "sites": [["Rb", "8c", 0.25, 0.25, 0.25], ["Sr", "4a", 0, 0, 0], ["Pu", "4b", 0.5, 0.5, 0.5], ["O", "24e", 0.2786, 0, 0]], "relaxed_in": "r²SCAN", "starting_structure": "a calculated one from the Alexandria database"}, "ground_state": {"method": "r²SCAN", "program": "dft", "energy_above_hull_meV_per_atom": 48, "magnetic_order": "none"}, "notes_on_the_results": {"notes": ["Among the atoms of O, Vzz lies along 3 different directions.", "By Löwdin's projections, O's p orbital along the axis of Vzz holds 1.48 electrons, and the two across it 1.63 each on average. These counts move charge from anions to cations, so they compare only between sites with like neighbours, and to about 0.03 electron. In our tests an imbalance of under 0.2 electron followed the gradient poorly."]}, "run_times": {"this_property": ["r²SCAN single point with electric field gradients (10 atoms, 6×6×6 k-mesh): 10 s on 4 vCPUs (Intel Xeon).", "r²SCAN single point (10 atoms, 6×6×6 k-mesh): 9 s on 4 vCPUs (Intel Xeon).", "Together these used 76 vCPU-seconds."]}}